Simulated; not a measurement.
{"formula": "HgCd7Te8", "space_group": "F-43m", "property": "core-level shift in X-ray photoemission", "of": {"line": "Hg 4f", "reference": "mercury, in space group 166"}, "method": {"name": "r²SCAN without spin–orbit coupling, with a core electron taken out of one atom in a supercell of 64 atoms, and the valence electrons relaxed (ΔSCF). Our own script subtracts the reference crystal's result", "program": "VASP 6.6.1, with our DFT code and pydefect 0.10.1 for a charged supercell's images", "known_error": "In our tests on 31 lines of mostly covalent crystals with a gap and no oxygen or halogen, it missed the measured shifts by 0.3 eV on average, usually too high, and by about 0.9 in diamond, AlN and ZnS, while in ionic oxides most shifts were about 1 eV too high."}, "notes": ["The hole leaves the supercell charged. The screening part includes a correction of +0.19 eV for its periodic images, with the electrons' permittivity of 8.1 that our DFT code gives in r²SCAN.", "Counted from the valence band's top, as the known error's measurements of such crystals are too, a shift tells as much of that top as of the atom's charge. Counted from the Fermi level, as most spectra are, the line would lie higher by up to that top's real distance from the conduction band. The top is r²SCAN's, whose error differs between kinds of state, so a small shift between two crystals with unlike tops may be the functional's.", "If the valence band's top is mainly of the p states of Te, spin–orbit coupling would raise it, and the shift with it, by tenths of an eV.", "A positive shift is a higher binding energy than the reference's. The initial-state part is from the level's depth in the ground state, and the screening part is positive where the hole is screened less well than in the reference. Satellites, vibrations and surfaces are left out.", "The level's depth is from the crystal's own cell, and the screening part from two runs of the supercell with the same settings, with the hole and without. There the hole's atom is a species of its own, and the others may have softer PAW files.", "The reference was calculated at its measured structure.", "The remaining notes are on the crystal's structure and ground state.", "Without spin–orbit coupling, a narrow gap in r²SCAN+rVV10 of a compound of Sb, Te, Hg or Tl can be too wide as well as too narrow.", "With spin–orbit coupling a gap in r²SCAN+rVV10 is usually too narrow, so it needn't be nearer the real one than the gap without."], "caution": "The crystal's structure or ground state is in some doubt; see the notes after the results.", "structure": {"cell": {"a": 13.037}, "sites": [["Hg", "4a", 0, 0, 0], ["Cd", "4b", 0.5, 0.5, 0.5], ["Cd", "24g", 0.0003, 0.25, 0.25], ["Te", "16e", 0.375, 0.375, 0.375], ["Te", "16e", 0.8747, 0.8747, 0.8747]], "relaxed_in": "r²SCAN+rVV10", "starting_structure": "an ordered model of a disordered alloy, made by putting other elements into a structure from the Materials Project or the Crystallography Open Database and relaxing it with the learned potential PET-OMat"}, "values": {"binding_energy_from_the_valence_band_top_eV": 99.69, "binding_energy_shift_eV": -0.21, "initial_state_part_eV": -0.75, "screening_part_eV": 0.54, "counted_from": "the valence band's top", "reference_counted_from": "the Fermi level"}, "ground_state": {"method": "r²SCAN+rVV10", "program": "our DFT code", "energy_above_hull_meV_per_atom": 2, "magnetic_order": "none"}, "notes_on_the_results": {"notes": ["The remaining notes are on the crystal's structure and ground state.", "The ground state's band edges weren't searched for again with spin–orbit coupling, so its gap with that may be too wide."]}, "run_times": {"this_property": ["Our DFT code, r²SCAN DFPT permittivity and Born charges with their ground state (16 atoms, 4×4×4 k-mesh, further k-points of its own for the field's response): 59 s on 16 vCPUs (AMD EPYC).", "pydefect, image-charge correction: 2 s on 4 vCPUs (AMD EPYC).", "Its runs, timed or not, include those on its reference."]}}